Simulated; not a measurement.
{"material": "SnS₂ on MoSeS", "family": "stacked monolayers of unlike semiconductors", "design": {"first": "MoSeS", "second": "SnS2"}, "what": "The band offsets of one monolayer on another. The barrier for an electron is the second sheet's conduction edge less the first's, and for a hole the first's valence edge less the second's. Where a sheet's two faces are of different elements, the one named last faces the other sheet. A polar sheet's free structure may be given either way up. No sheet's stability was tested. Structures are Cartesian, in Å.", "method": "Each free sheet is relaxed in r²SCAN+rVV10 within its structure type, after a rough relaxation in PBEsol. Its band edges against the vacuum are HSE06's, with r²SCAN's shift by spin–orbit coupling. A slightly strained common cell, relaxed in r²SCAN+rVV10, adds the dipole that joining makes. It stands for a twisted or incommensurate stack, on which the spacing and binding depend. The sheets' mixing of states and screening of each other are left out, as are excitons, and an alloy is one ordered cell. All is in VASP, without spin polarisation.", "check_against_measurements": {"summary": "No barrier for electrons was scored against a measurement in this family. Five between dichalcogenides of Mo, W or Pt were missed by 0.07 eV on average (Baranowski 2017, Li 2021, Catanzaro 2023, Zhao 2024, Zhang 2025). The one that was found for another sheet, from MoS₂ into BN, is converted from two measurements for holes that disagree (Xing 2020, Huberich 2026), and the calculation is 1.3 eV under their mean. The barrier for holes failed its check, mostly through doubtful measurements that it missed by up to 2.8 eV, as from WSe₂ into SnS₂ (Zribi 2019). It was 0.4 to 0.5 eV too small into BN from three dichalcogenides (Ulstrup 2019, Sushko 2020, Magorrian 2022), and 0.4 too large from MoSe₂ into PbI₂ (Xiao 2020). From WS₂ into GaS it is 0.97 eV, against 0.58 for stoichiometric GaS and 0.92 for a sulphur-poor film (Lu 2021). The least change below is a guess from those misses. No binding energy was checked.", "properties": {"barrier for electrons": {"bar": "unchecked", "least_change_taken_as_resolved": "0.6 eV"}}, "failed": {"barrier for holes": "an error in a change of 1.12 eV, against a bar of 0.35 and 1.07 for predicting no change, mostly through three doubtful measurements among nine"}}, "caution": "Some of these results are doubtful; see the notes after them.", "first": {"name": "MoSeS", "formula": "MoSeS", "structure_type": "trigonal prisms, like MoS₂", "edges_against_the_facing_vacuum_eV": {"r2SCAN": {"valence": -6.197, "conduction": -4.538}, "HSE06": {"valence": -6.444, "conduction": -4.41}, "HSE06_with_spin_orbit_shift": {"valence": -6.354, "conduction": -4.416}}, "edges_in_this_cell's_zone": ["K", "K"], "gap_eV": 1.938, "least_direct_gap_eV": 1.938, "vacuum_rise_from_far_to_facing_side_eV": 0.748, "before_relaxing": {"symbols": ["S", "Mo", "Se"], "cell": [[3.1571, 0.0, 0.0], [-1.57855, 2.734129, 0.0], [0.0, 0.0, 17.374148]], "positions": [[-0.0, 1.822753, 7.0], [0.0, 0.0, 8.576602], [-0.0, 1.822753, 10.374148]]}, "relaxed": {"symbols": ["S", "Mo", "Se"], "cell": [[3.239897, 0.0, 0.0], [-1.619949, 2.805833, 0.0], [0.0, 0.0, 17.215508]], "positions": [[-0.0, 1.870555, 7.0], [-0.0, 0.0, 8.522285], [-0.0, 1.870555, 10.215508]]}}, "second": {"name": "SnS2", "formula": "SnS2", "structure_type": "octahedra, like CdI₂", "edges_against_the_facing_vacuum_eV": {"r2SCAN": {"valence": -7.094, "conduction": -5.125}, "HSE06": {"valence": -7.396, "conduction": -4.936}, "HSE06_with_spin_orbit_shift": {"valence": -7.391, "conduction": -4.934}}, "edges_in_this_cell's_zone": ["0.28 Å⁻¹ from Γ", "M"], "gap_eV": 2.457, "least_direct_gap_eV": 2.74, "vacuum_rise_from_far_to_facing_side_eV": 0.0, "before_relaxing": {"symbols": ["S", "Sn", "S"], "cell": [[3.4892, 0.0, 0.0], [-1.7446, 3.021736, 0.0], [0.0, 0.0, 16.753491]], "positions": [[-0.0, 2.014491, 7.0], [0.0, 0.0, 8.376745], [1.7446, 1.007245, 9.753491]]}, "relaxed": {"symbols": ["S", "Sn", "S"], "cell": [[3.656027, 0.0, 0.0], [-1.828014, 3.166213, 0.0], [0.0, 0.0, 16.933342]], "positions": [[-0.0, 2.110808, 7.0], [-0.0, 0.0, 8.466671], [1.828014, 1.055404, 9.933342]]}}, "alignment": "type II, with electrons in SnS₂ and holes in MoSeS, 1.39 eV apart", "barriers_from_first_into_second_eV": {"electron": -0.552, "hole": 1.071}, "stack": {"principal_strains": [[-0.0113, -0.0113], [0.0117, 0.0117]], "spacing_A": 3.353, "rigid_binding_meV_per_A2": 14.81, "rise_of_second_sheet_by_the_dipole_eV": -0.034, "before_relaxing": {"symbols": ["S", "Mo", "Se", "S", "Mo", "Se", "S", "Mo", "Se", "S", "Mo", "Se", "S", "Sn", "S", "S", "Sn", "S", "S", "Sn", "S"], "cell": [[6.406533, 0.0, 0.0], [-3.203267, 5.548221, 0.0], [0.0, 0.0, 23.55085]], "positions": [[0.0, 1.849407, 10.215508], [0.0, 0.0, 8.693223], [0.0, 1.849407, 7.0], [-1.601633, 4.623517, 10.215508], [-1.601633, 2.77411, 8.693223], [-1.601633, 4.623517, 7.0], [3.203267, 1.849407, 10.215508], [3.203266, 0.0, 8.693223], [3.203267, 1.849407, 7.0], [1.601633, 4.623517, 10.215508], [1.601633, 2.77411, 8.693223], [1.601633, 4.623517, 7.0], [2.445511, 0.170001, 16.55085], [3.513266, 2.019407, 15.084179], [1.377755, 2.019408, 13.617508], [-0.757756, 2.019408, 16.55085], [0.31, 3.868814, 15.084179], [-1.825512, 3.868815, 13.617508], [2.445511, 3.868815, 16.55085], [0.31, 0.17, 15.084179], [4.581022, 0.170001, 13.617508]]}, "relaxed": {"symbols": ["S", "Mo", "Se", "S", "Mo", "Se", "S", "Mo", "Se", "S", "Mo", "Se", "S", "Sn", "S", "S", "Sn", "S", "S", "Sn", "S"], "cell": [[6.406533, 0.0, 0.0], [-3.203267, 5.548221, 0.0], [0.0, 0.0, 23.505329]], "positions": [[-0.003927, 1.850033, 10.244324], [-0.000688, 0.000589, 8.706692], [-0.000173, 1.849655, 7.000789], [-1.599507, 4.628786, 10.235787], [-1.60208, 2.775051, 8.707529], [-1.60118, 4.624169, 7.0], [3.204628, 1.850128, 10.247114], [3.205462, 0.001042, 8.706935], [3.203706, 1.849725, 7.000934], [1.602849, 4.617652, 10.241074], [1.601623, 2.772112, 8.708126], [1.602035, 4.623022, 7.00045], [2.445052, 0.169802, 16.503586], [3.513114, 2.018969, 15.048769], [1.379942, 2.019188, 13.592814], [-0.755942, 2.019486, 16.505329], [0.309931, 3.867795, 15.049297], [-1.82814, 3.862353, 13.598676], [2.444693, 3.87055, 16.504368], [0.309229, 0.170367, 15.049335], [4.57897, 0.174113, 13.594944]]}}, "notes_on_the_results": {"warnings": ["One barrier is too near zero for this method to settle the type of alignment."]}, "run_times": ["r²SCAN+rVV10 relaxation of a free sheet in VASP, on 10×10 k-points (3 atoms): 259 s on 16 vCPUs (AMD EPYC).", "r²SCAN and HSE06 bands of a free sheet in VASP, on 18×18 k-points, 2 runs (3 atoms): 174 to 279 s each on 16 vCPUs (Intel Xeon).", "r²SCAN bands of a free sheet with spin–orbit coupling in VASP, on 36×36 k-points, 2 runs (3 atoms): 240 to 435 s each on 16 vCPUs (Intel Xeon).", "r²SCAN+rVV10 relaxation of a free sheet in VASP, on 9×9 k-points (3 atoms): 256 s on 16 vCPUs (AMD EPYC).", "r²SCAN+rVV10 search for the stack's spacing in VASP, on 4×4 k-points (21 atoms): 511 s on 16 vCPUs (AMD EPYC).", "r²SCAN+rVV10 relaxation of the stack in VASP, on 4×4 k-points (21 atoms): 427 s on 16 vCPUs (AMD EPYC).", "r²SCAN+rVV10 energy and dipole of the stack in VASP, on 4×4 k-points (21 atoms): 336 s on 16 vCPUs (AMD EPYC).", "r²SCAN+rVV10 energy and dipole of the stack's lower sheet in VASP, on 4×4 k-points (12 atoms): 137 s on 16 vCPUs (AMD EPYC).", "r²SCAN+rVV10 energy and dipole of the stack's upper sheet in VASP, on 4×4 k-points (9 atoms): 111 s on 16 vCPUs (AMD EPYC)."]}